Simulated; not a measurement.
{"formula": "Tl3YU2Se6", "space_group": "C2/m", "property": "effective masses", "method": {"name": "r²SCAN+rVV10 without spin–orbit coupling or phonons, as the bare bands' conductivity masses, averaged over each edge's carriers at 300 K", "program": "The DFT code and BoltzTraP2 26.3.1", "known_error": "We have no test on magnets or on bands as narrow as its holes', whose masses depend strongly on the functional, and whose real carriers often hop as small polarons."}, "notes": ["A carrier's mass is the harmonic mean over directions.", "The distance to the next band is the least at one k-point, among the states within 0.1 eV of the edge.", "The masses are averaged over magnetic domains.", "The moments are held in their order, which a real crystal may have lost at 300 K. Another order, even of nearly the same energy, can halve or double a heavy mass.", "In reality an actinide's 5f bands are much changed by spin–orbit coupling and by correlation, which are left out, so the figures for any edge that is made of them are only a rough guide.", "The remaining notes are on the crystal's structure and ground state.", "A partly filled 5f shell has several states in r²SCAN, and a calculation can end in one that is up to 0.1 eV per atom above the lowest, with another gap and another ranking of the magnetic orders.", "The ground state's moments on uranium are the spins alone, without the orbital moments that spin–orbit coupling brings. The real moments on uranium, and their order, may be quite different, or they may vanish.", "r²SCAN puts the filled 5f levels of uranium too high and the empty ones too low, so the real gap may be much wider than r²SCAN's.", "r²SCAN+rVV10 can choose the wrong magnetic order, or give one to a crystal that really has none."], "caution": "Some of these results are doubtful; see the notes after them.", "values": {"electron_mass_mₑ": 0.95, "electron_masses_by_direction_mₑ": {"along b": 0.63, "at 2° from a": 0.74, "at 2° from the normal to the ab plane": 4.1}, "electron_density_of_states_mass_mₑ": 2.8, "effective_density_of_conduction_states_at_300_K_per_cm3": 1.2e+20, "distance_to_the_next_conduction_band_of_its_spin_eV": 0.0, "hole_mass_mₑ": 15, "hole_masses_by_direction_mₑ": {"along b": 9.7, "at 9° from the normal to the bc plane": 17, "at 9° from c": 23}, "hole_density_of_states_mass_mₑ": 9.0, "effective_density_of_valence_states_at_300_K_per_cm3": 6.7e+20, "distance_to_the_next_valence_band_of_its_spin_eV": 0.0}, "structure": {"cell": {"a": 7.299, "b": 12.633, "c": 8.08, "beta": 107.5}, "sites": [["Tl", "2a", 0, 0, 0], ["Tl", "4g", 0, 0.332, 0], ["Y", "2d", 0, 0.5, 0.5], ["U", "4h", 0, 0.1662, 0.5], ["Se", "4i", 0.2434, 0, 0.711], ["Se", "8j", 0.2331, 0.3364, 0.709]], "relaxed_in": "r²SCAN+rVV10", "starting_structure": "a calculated one from the Alexandria database"}, "ground_state": {"method": "r²SCAN+rVV10", "program": "dft", "energy_above_hull_meV_per_atom": 12, "magnetic_order": "antiferromagnetic"}, "notes_on_the_results": {"notes": ["The gap of these bands, 0.69 eV, is well under HSE06's, 1.45, so their edges may be other states than the real ones, or have other shapes.", "The magnetic cell is twice as large as the crystal's primitive cell. That folds the bands, so the next band can be the same one, brought from another wavevector.", "The remaining notes are on the crystal's structure and ground state.", "The ground state's band edges weren't searched for again with spin–orbit coupling, so its gap with that may be too wide."]}, "run_times": {"this_property": ["r²SCAN+rVV10 single point with band energies, 6 runs (24 atoms, 72 k-points, spin-polarised): from 3.2 min (bands at 46 k-points) to 8.4 min (bands at 320 k-points) on 16 vCPUs (Intel Xeon), summing to 40 min.", "BoltzTraP2, band interpolation and Boltzmann transport (24 atoms, 26 bands, 720 irreducible k-points): 38 s on 4 vCPUs (AMD EPYC).", "Together these used 11 vCPU-hours."]}}